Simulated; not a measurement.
{"formula": "GdRh2Si2", "space_group": "I4/mmm", "property": "sound speeds, the Debye temperature, and rough estimates of the thermal conductivity", "method": {"name": "Christoffel's equation for sound, starting from the crystal as relaxed in revPBE", "program": "dft", "run_in": "revPBE", "by_quantity": ["Debye temperature, longitudinal speed of sound, transverse speed of sound: revPBE, from the elastic constants"], "in_general": "The elastic constants, from strained cells in the ground state's own method, give the speeds and the Debye temperature. Cahill's model gives the conductivity of a glass, and Slack's formula a rough one for the crystal, with no scattering calculated and the anharmonicity guessed from Poisson's ratio. In our test on 51 measured crystals, with r²SCAN's elastic constants, Slack's was typically off by a factor of 2.6, either way. The ground state's own program gives the stresses. Our own scripts fit the elastic constants to them, and apply the published formulas."}, "values": {"longitudinal_sound_speed_of_a_polycrystal_in_km/s": 5.6, "shear_sound_speed_of_a_polycrystal_in_km/s": 3.24, "Debye_mean_of_the_sound_speeds_in_km/s": 3.59, "highest_sound_speed_in_any_direction_in_km/s": 5.93, "lowest_sound_speed_in_any_direction_in_km/s": 2.88, "acoustic_impedance_of_a_polycrystal_in_MRayl": 46.1, "Debye_temperature_from_the_elastic_constants_in_K": 416, "least_lattice_thermal_conductivity_at_300_K_by_Cahill's_model_in_W/(m_K)": 0.91, "lattice_thermal_conductivity_at_300_K_by_Slack's_formula_in_W/(m_K)": null}, "structure": {"cell": {"a": 4.091, "c": 10.107}, "sites": [["Gd", "2a", 0, 0, 0], ["Rh", "4d", 0, 0.5, 0.25], ["Si", "4e", 0, 0, 0.377]], "relaxed_in": "revPBE", "starting_structure": "a calculated one from the Materials Project"}, "notes_on_the_results": {"notes": ["Sound, from the elastic constants by the DFT code's revPBE: in a polycrystal 5.60 km/s lengthwise and 3.24 in shear, from a bulk modulus of 143 GPa, a shear modulus of 86.6 GPa and a density of 8.23 g/cm³. Its acoustic impedance is 46.1 MRayl.", "The three waves' speeds in km/s are 5.41, 3.77 and 3.29 along a; 5.36, 3.29 and 3.29 along c. Over all directions they range from 2.88 to 5.93.", "Debye temperature: 416 K, from a mean speed of 3.59 km/s, which is over the single crystal's directions and weights the slowest waves most.", "Cahill's model gives 0.91 W/(m K) at 300 K for the conductivity that its lattice would have as a glass, which is roughly the least that it could have.", "In revPBE it is a metal, whose electrons carry and scatter heat, so Slack's estimate is left out."]}, "run_times": {"this_calculation": ["revPBE relaxation in a fixed cell for the elastic constants, 5 runs (10 atoms, 2,023 k-points, spin-polarised): from 50 s (1 step) to 4.0 min (4 steps) on 16 vCPUs, summing to 11 min."]}}